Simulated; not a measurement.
{"material": "amorphous SiO₂/largely crystalline HfO₂ with an oxide layer of 75% Rb and 25% Ga", "family": "dipole layers between amorphous silica and largely crystalline hafnia", "design": {"dopant": "Ga", "codopant": "Rb", "share": 75}, "added_cations_1e14_per_cm2": {"Ga": 1.81, "Rb": 5.44}, "method": "Learned potentials made this structure. NEP89 quenched the two films, and PET-MAD relaxed them, and then, with every mass set to 25 u, melted the middle of the stack at 5000 K, held it at 3200 K for 4.5 ps, cooled it to 1400 K in 9 ps and then to 100 K, and relaxed it. r²SCAN at 500 eV (PAW, Γ point, dipole correction) then relaxed it for up to 12 steps, towards 0.12 eV/Å. Atoms tagged 0 stayed where the potentials put them, and those tagged 2 moved as one body. The undoped stacks' and crystalline oxides' values were calculated beforehand in the DFT code, with the same PAW files. A threshold shift is the vacuum step of a blank, which is the same stack with a layer of HfO₂, less this stack's.", "check_against_measurements": "This method missed its check: for six elements, differences between mean shifts were 0.32 V off, where 0.25 was allowed and predicting no change gives 0.44. That supports a large change's direction, and not its size. The other quantities are unchecked. No measured shift was compared for Ga. No measured shift was compared for Rb.", "limits": "There is no silicon channel, gate metal or fixed charge, and the layer was put at the interface by hand. The potentials have no explicit long-range electrostatics. PET-MAD's energies favour large dipoles more than r²SCAN's do, so it probably exaggerates differences between layers. The slab's free faces can set its gap. The melt's height is fixed by an assumed volume for each oxide, which the added thickness mostly repeats.", "note": "This is one small glass. Its step scatters from glass to glass by 0.6 to 1.2 V, depending on the layer, so only the mean of many is a prediction. A state's shares are as the DFT code divides it among the atoms, and another division would give other shares.", "zero_of_the_shifts": "The blank only adds HfO₂ to HfO₂, which should shift nothing, yet its vacuum step lies 0.26 ± 0.05 V from that of the stack with no layer, for an unknown cause. So the zero of these shifts is unsure by about that much, and those from the blank were mostly more negative than the measured ones.", "threshold_shift_of_all_cells_V": {"mean": -1.394, "standard_error": 0.114, "cells": 125, "mean_from_the_stack_with_no_layer": -1.127}, "r2SCAN": {"vacuum_step_hafnia_less_silica_eV": -0.305, "slab_gap_eV": 3.442, "highest_filled_state_shares": {"O": 0.93, "Si": 0.0, "Hf": 0.01, "Rb": 0.01, "Ga": 0.05}, "lowest_empty_state_shares": {"O": 0.53, "Si": 0.1, "Hf": 0.25, "Rb": 0.11, "Ga": 0.01}, "threshold_shift_V": -0.429, "largest_force_left_eV_per_angstrom": 0.091, "dopants": {"Ga": {"effective_coordination_number": 3.58, "oxygen_bond_angstrom": 1.847, "share_of_its_oxygens_on_Si": 0.29, "share_of_its_oxygens_on_Hf": 0.57}, "Rb": {"effective_coordination_number": 6.01, "oxygen_bond_angstrom": 2.925, "share_of_its_oxygens_on_Si": 0.72, "share_of_its_oxygens_on_Hf": 0.31}}, "Si_O_Si_bridges": 44, "oxygens_on_one_Si": 8, "O_O_bonds": 0}, "structure_from_the_learned_potentials": {"cell_angstrom": [10.5, 10.5, 29.0], "elements": "O O Si O O O O O O O Si O O O Si Si O O Si Si O O Si Si O O Si O Si Si O Si Si Si Si Si O Si Si O Si O Si O O O O O Si O O O O O O Si O O O O O O O Si O O Si O O O O O O Hf Hf Hf O O O Hf O O O O O Hf O O O Hf Hf Hf O O O Hf O O O O O Hf O O O O O O O Hf O O O O Hf O Hf O O Hf Hf O O O Hf O O O O O Hf O Hf Hf Hf Hf O Hf O O O Hf O Hf O Rb Rb O Rb O Rb Ga Ga O O Rb O Rb", "tags": "10100010110100101111011010000011100011111111101011110000100000100001011122112221211122111112122221211212212122121111121221112222222111121112222111111111111111", "positions_angstrom": [[8.39, 8.963, 9.866], [10.096, 2.97, 5.994], [1.102, 9.631, 11.152], [10.276, 7.886, 8.117], [8.275, 9.634, 7.474], [0.673, 5.413, 7.236], [8.354, 4.823, 10.311], [6.567, 9.819, 5.329], [1.122, 6.302, 9.66], [1.63, 0.44, 11.928], [7.968, 6.648, 6.343], [7.283, 2.905, 12.494], [10.433, 0.871, 7.539], [6.603, 4.826, 8.335], [6.425, 7.116, 11.811], [10.237, 1.318, 5.984], [6.687, 5.776, 12.705], [9.477, 1.71, 13.315], [8.48, 1.818, 12.136], [1.61, 5.084, 10.654], [8.426, 7.992, 5.487], [4.144, 10.226, 11.615], [6.16, 4.131, 12.46], [3.906, 7.888, 7.893], [2.004, 5.486, 12.094], [9.047, 0.356, 5.36], [1.273, 0.52, 8.37], [5.052, 3.951, 6.514], [8.095, 9.594, 5.861], [8.754, 8.41, 8.426], [5.836, 4.218, 10.825], [3.866, 8.704, 11.057], [3.118, 2.702, 9.664], [2.573, 0.771, 5.83], [4.541, 2.48, 6.964], [5.128, 10.182, 5.994], [2.263, 8.486, 11.321], [10.09, 2.166, 16.532], [8.548, 9.292, 11.435], [7.608, 8.197, 12.2], [6.821, 5.13, 9.898], [4.909, 7.756, 11.904], [3.163, 0.958, 12.221], [2.73, 4.251, 9.738], [3.529, 2.13, 11.122], [2.347, 10.496, 7.266], [5.157, 3.922, 13.625], [4.578, 6.407, 7.744], [9.46, 3.676, 10.006], [0.32, 4.039, 10.756], [6.563, 6.692, 10.25], [8.932, 2.252, 10.583], [7.896, 7.128, 7.912], [5.435, 1.147, 6.676], [3.135, 2.264, 6.168], [9.962, 4.317, 6.956], [7.924, 0.247, 11.781], [4.354, 2.448, 8.571], [2.32, 7.533, 7.654], [6.473, 6.124, 5.986], [8.878, 5.3, 6.233], [1.109, 0.936, 5.149], [4.124, 8.513, 9.426], [0.96, 6.769, 8.13], [9.624, 3.639, 8.403], [4.681, 8.892, 6.88], [5.628, 5.337, 7.137], [1.864, 1.852, 9.063], [3.78, 10.468, 5.07], [10.146, 9.175, 11.761], [7.532, 9.067, 18.229], [0.942, 9.965, 9.553], [5.865, 5.661, 21.919], [7.12, 2.159, 23.5], [8.804, 3.987, 18.489], [6.265, 2.202, 19.836], [8.588, 5.663, 22.106], [5.866, 2.16, 21.918], [5.828, 0.41, 23.875], [3.617, 7.185, 18.306], [5.826, 7.416, 23.875], [2.018, 0.198, 19.712], [3.295, 1.383, 13.752], [10.038, 9.046, 18.287], [0.573, 3.912, 23.867], [9.704, 7.411, 22.393], [3.448, 0.358, 16.474], [10.002, 7.4, 20.322], [4.773, 3.931, 20.2], [3.668, 0.608, 18.532], [8.693, 0.301, 18.511], [7.122, 9.158, 23.5], [7.22, 0.337, 20.003], [3.34, 2.162, 22.115], [5.868, 9.156, 21.917], [9.703, 3.911, 22.392], [0.574, 0.411, 23.868], [7.263, 7.392, 20.124], [8.59, 9.16, 22.107], [2.059, 3.944, 19.987], [6.051, 9.545, 15.317], [4.452, 7.414, 22.405], [9.202, 0.799, 16.566], [8.27, 7.41, 23.923], [3.015, 3.912, 23.927], [4.724, 7.356, 20.169], [5.827, 3.914, 23.876], [2.408, 2.171, 18.341], [8.267, 3.911, 23.919], [1.865, 9.16, 23.5], [1.994, 7.607, 19.541], [0.573, 7.411, 23.868], [4.63, 9.216, 18.286], [4.985, 2.15, 18.291], [6.131, 5.616, 19.79], [3.517, 3.422, 16.294], [1.003, 2.206, 19.817], [0.616, 5.655, 21.911], [7.33, 3.981, 20.016], [1.866, 5.659, 23.499], [7.122, 5.661, 23.5], [3.597, 7.757, 16.411], [4.742, 0.411, 20.292], [7.742, 2.164, 18.385], [9.703, 0.412, 22.394], [3.338, 9.164, 22.114], [3.014, 0.412, 23.93], [3.338, 5.663, 22.113], [0.613, 2.159, 21.913], [8.269, 0.41, 23.922], [4.454, 0.412, 22.406], [9.966, 0.44, 20.197], [8.718, 7.386, 18.736], [0.756, 9.16, 19.852], [6.084, 9.136, 19.788], [4.454, 3.914, 22.403], [10.03, 3.89, 20.198], [3.541, 3.871, 18.285], [2.358, 5.573, 18.129], [0.615, 9.157, 21.913], [8.586, 2.16, 22.106], [1.867, 2.161, 23.499], [3.012, 7.412, 23.928], [0.979, 5.66, 19.721], [7.589, 5.719, 18.176], [8.702, 9.604, 14.665], [6.37, 5.609, 15.683], [0.948, 2.106, 15.68], [6.247, 1.882, 15.356], [4.912, 5.596, 18.14], [3.314, 5.866, 14.258], [4.552, 9.305, 16.133], [2.791, 1.898, 15.52], [10.323, 2.275, 18.209], [9.197, 3.537, 16.424], [0.141, 4.08, 13.734], [10.065, 5.755, 18.327], [6.3, 0.76, 9.583]]}, "structure_after_r2SCAN": {"cell_angstrom": [10.5, 10.5, 29.0], "elements": "O O Si O O O O O O O Si O O O Si Si O O Si Si O O Si Si O O Si O Si Si O Si Si Si Si Si O Si Si O Si O Si O O O O O Si O O O O O O Si O O O O O O O Si O O Si O O O O O O Hf Hf Hf O O O Hf O O O O O Hf O O O Hf Hf Hf O O O Hf O O O O O Hf O O O O O O O Hf O O O O Hf O Hf O O Hf Hf O O O Hf O O O O O Hf O Hf Hf Hf Hf O Hf O O O Hf O Hf O Rb Rb O Rb O Rb Ga Ga O O Rb O Rb", "tags": "10100010110100101111011010000011100011111111101011110000100000100001011122112221211122111112122221211212212122121111121221112222222111121112222111111111111111", "positions_angstrom": [[8.428, 8.994, 9.858], [10.096, 2.97, 5.994], [1.188, 9.617, 11.147], [10.276, 7.886, 8.117], [8.275, 9.634, 7.474], [0.673, 5.413, 7.236], [8.411, 4.83, 10.288], [6.567, 9.819, 5.329], [1.136, 6.314, 9.662], [1.765, 0.407, 11.923], [7.968, 6.648, 6.343], [7.477, 2.928, 12.484], [10.433, 0.871, 7.539], [6.603, 4.826, 8.335], [6.5, 7.11, 11.797], [10.237, 1.318, 5.984], [6.8, 5.754, 12.651], [9.635, 1.63, 13.282], [8.621, 1.792, 12.126], [1.671, 5.11, 10.648], [8.426, 7.992, 5.487], [4.264, 10.207, 11.433], [6.3, 4.101, 12.45], [3.906, 7.888, 7.893], [2.13, 5.5, 12.075], [9.047, 0.356, 5.36], [1.273, 0.52, 8.37], [5.052, 3.951, 6.514], [8.095, 9.594, 5.861], [8.754, 8.41, 8.426], [5.934, 4.158, 10.821], [3.939, 8.66, 11.02], [3.117, 2.709, 9.642], [2.573, 0.771, 5.83], [4.541, 2.48, 6.964], [5.128, 10.182, 5.994], [2.34, 8.466, 11.313], [10.601, 1.841, 16.303], [8.617, 9.297, 11.428], [7.707, 8.166, 12.164], [6.869, 5.118, 9.893], [4.988, 7.749, 11.89], [3.322, 0.9, 12.123], [2.754, 4.264, 9.706], [3.57, 2.137, 11.08], [2.347, 10.496, 7.266], [5.33, 3.854, 13.626], [4.578, 6.407, 7.744], [9.523, 3.686, 10.009], [0.378, 4.067, 10.755], [6.6, 6.678, 10.234], [9.051, 2.238, 10.572], [7.896, 7.128, 7.912], [5.435, 1.147, 6.676], [3.135, 2.264, 6.168], [9.962, 4.317, 6.956], [7.999, 0.251, 11.773], [4.354, 2.448, 8.571], [2.32, 7.533, 7.654], [6.473, 6.124, 5.986], [8.878, 5.3, 6.233], [1.109, 0.936, 5.149], [4.166, 8.468, 9.404], [0.96, 6.769, 8.13], [9.624, 3.639, 8.403], [4.681, 8.892, 6.88], [5.628, 5.337, 7.137], [1.855, 1.866, 9.051], [3.78, 10.468, 5.07], [10.221, 9.174, 11.745], [8.138, 8.744, 17.972], [0.991, 9.958, 9.554], [6.522, 5.333, 21.683], [7.776, 1.831, 23.264], [9.39, 3.682, 18.259], [6.878, 1.878, 19.599], [9.245, 5.335, 21.869], [6.522, 1.832, 21.682], [6.484, 0.082, 23.639], [4.2, 6.873, 18.121], [6.483, 7.088, 23.638], [2.642, -0.151, 19.48], [3.671, 1.22, 13.627], [10.654, 8.73, 18.044], [1.23, 3.584, 23.63], [10.361, 7.083, 22.157], [4.0, 0.049, 16.261], [10.622, 7.072, 20.077], [5.405, 3.605, 19.975], [4.277, 0.281, 18.317], [9.312, -0.017, 18.296], [7.779, 8.83, 23.264], [7.856, 0.004, 19.773], [3.997, 1.834, 21.878], [6.525, 8.828, 21.681], [10.359, 3.583, 22.156], [1.23, 0.083, 23.631], [7.894, 7.077, 19.889], [9.246, 8.832, 21.87], [2.669, 3.614, 19.758], [6.526, 9.02, 15.035], [5.109, 7.086, 22.168], [9.729, 0.47, 16.321], [8.926, 7.081, 23.687], [3.671, 3.583, 23.69], [5.356, 7.051, 19.94], [6.483, 3.586, 23.639], [3.007, 1.834, 18.133], [8.924, 3.583, 23.683], [2.522, 8.832, 23.264], [2.604, 7.276, 19.35], [1.229, 7.083, 23.631], [5.241, 8.892, 18.041], [5.586, 1.822, 18.064], [6.751, 5.306, 19.552], [4.048, 3.121, 16.152], [1.596, 1.868, 19.575], [1.273, 5.327, 21.674], [7.944, 3.673, 19.779], [2.523, 5.331, 23.263], [7.778, 5.333, 23.264], [4.075, 7.446, 16.23], [5.381, 0.084, 20.051], [8.342, 1.839, 18.174], [10.36, 0.084, 22.158], [3.994, 8.836, 21.878], [3.67, 0.084, 23.693], [3.995, 5.335, 21.877], [1.269, 1.831, 21.676], [8.926, 0.082, 23.686], [5.111, 0.084, 22.17], [10.599, 0.116, 19.968], [9.331, 7.068, 18.498], [1.371, 8.833, 19.621], [6.709, 8.816, 19.546], [5.111, 3.586, 22.167], [10.653, 3.56, 19.948], [4.132, 3.558, 18.116], [2.947, 5.259, 17.911], [1.272, 8.828, 21.676], [9.243, 1.832, 21.87], [2.524, 1.833, 23.262], [3.669, 7.083, 23.692], [1.578, 5.329, 19.487], [8.183, 5.417, 17.926], [9.143, 9.113, 14.636], [6.715, 5.867, 15.472], [1.45, 1.829, 15.447], [6.769, 1.654, 15.208], [5.492, 5.292, 17.93], [3.34, 5.402, 14.46], [5.033, 8.984, 15.903], [3.285, 1.632, 15.404], [10.894, 1.908, 17.969], [9.727, 3.22, 16.222], [0.384, 3.923, 13.678], [10.672, 5.431, 18.081], [6.425, 0.922, 9.587]]}, "run_times": ["melt and quench of 2 cells with the learned potential PET-MAD, 64 runs (158 atoms): 2,617 to 5,335 s each on 4 vCPUs (AMD EPYC, Intel Xeon).", "r²SCAN relaxation, 125 runs (158 atoms): 124 to 1,173 s each on 16 vCPUs (AMD EPYC, Intel Xeon).", "HSE06 single point, 4 runs (158 atoms): 615 to 832 s each on 16 vCPUs (Intel Xeon)."]}